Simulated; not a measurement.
{"material": "P6₂22 NbSi₂(0001) on P6/mmm YGa₂(11-20)", "family": "joints between two conductors", "design": {"substrate": "YGa2", "film": "NbSi2", "fit": 1}, "method": "One abrupt interface between two stoichiometric slabs in vacuum, at 0 K, with the film strained to the substrate. Indices are on the axes of each space group's standard setting. Each crystal was relaxed beforehand in r²SCAN+rVV10 in VASP. The learned potential PET-MAD ranked its faces and endings, and with D3 chose the arrangement, and but for magnetic metals and some other magnets set the film's thinning and inner displacements and each slab's far face, which DFT holds as they are. r²SCAN+rVV10 in our DFT code (PAW, 480 eV, dipole correction) relaxed up to 6 Å on each side of the interface, and the same atoms of each slab alone, for up to three pairs of endings. The values are those of the pair with the highest work of separation less the cost of its two cuts, which is the potential's less what the bare slabs gain in DFT.", "check_against_measurements": {"summary": "The works were compared with published values for 30 pairs. The 6 pairs of solid elements, whose values rest on estimated surface energies, were 0.27 J/m² off (root mean square), but the 24 of a metal on a carbide, nitride or boride, mostly measured as liquid drops and then raised by 28% (the median by which the solid metals' calculated surface energies exceed their liquids' measured surface tensions), were 1.3 J/m² too high on average, and their differences hardly beat predicting none (1.15 against 1.26 J/m²). The work functions of 41 faces, nearly all of elements, were 0.31 eV off, and 0.11 eV too low on average. Works between other compounds, and the distance, are unchecked. About a fifth of the library was added after this comparison: most of its magnets, ordered alloys and semimetals, every crystal of over 24 atoms, and those with Pr, Nd or a noble gas.", "properties": {"work of separation": {"bar": "missed, with an error in a change of 1.18 J/m², against a bar of 0.45 and 1.44 for predicting no change", "least_change_taken_as_resolved": "1.45 J/m²"}, "contact potential": {"bar": "missed, with an error in a change of 0.41 eV, against a bar of 0.30 and 0.82 for predicting no change", "least_change_taken_as_resolved": "0.45 eV"}}}, "warnings": ["Nothing tests how far the two crystals would react in time, or whether this interface could be grown. Other faces, endings or oxygen contents can give very different values."], "substrate": {"formula": "YGa2", "space_group": "P6/mmm", "lattice_lengths_A": [4.164, 4.164, 4.111], "face": "(11-20)", "cells_in_the_ending": 1, "outer_planes_before_relaxing": "YGa₂, YGa₂ at 2.1 Å", "on_the_relaxed_bare_face": "each element's outermost atom lies at a depth of 0.0 Å for Ga and 0.3 Å for Y", "bare_work_function_eV": 4.3}, "film": {"formula": "NbSi2", "space_group": "P6_222", "lattice_lengths_A": [4.785, 4.785, 6.576], "face": "(0001)", "cells_in_the_ending": 1, "outer_planes_before_relaxing": "NbSi₂, NbSi₂ at 2.2 Å", "on_the_relaxed_bare_face": "each element's outermost atom lies at a depth of 0.0 Å for Si and 0.1 Å for Nb", "note": "The lattice lengths are the unstrained crystal's, and the bare levels the strained film's.", "bare_work_function_eV": 4.17}, "fit": "3 cells of NbSi₂(0001) on 2 of YGa₂(11-20), with [01-10] along [0001], in 59.3 Å² and 90 atoms; the film is strained by +0.5% and −0.8% in the plane and +0.2% along its normal", "values": {"work_of_separation_J_per_m2": 2.95, "shortest_distance_across_A": 2.48, "contact_potential_eV": -0.14}, "standard_errors": {}, "definitions": {"work_of_separation_J_per_m2": "The energy to part the interface into two relaxed slabs, with the film still strained.", "shortest_distance_across_A": "The shortest distance between an atom of the substrate and one of the film.", "contact_potential_eV": "The film's work function less the substrate's, on the bare faces that join."}, "search": ["the learned potential PET-MAD, with D3's dispersion, relaxed 32 placings, and has a work of separation of 3.07 J/m² for this one", "YGa₂ ends, before relaxing and in one cell of its face, in YGa₂, YGa₂ at 2.1 Å", "NbSi₂ ends, before relaxing and in one cell of its face, in NbSi₂, NbSi₂ at 2.2 Å", "NbSi₂ is chiral, and the search may have laid it in either hand"], "other_endings": [], "bonding": "shortest distance across 2.48 Å (Si–Ga, the film's atom first); contacts within 1.17 times their covalent radii and 0.7 Å of both atoms' shortest: Si–Ga 13.5 per nm² at 2.48–2.56 Å, Si–Y 6.7 per nm² at 2.95–2.97 Å, Nb–Ga 10.1 per nm² at 2.99–3.19 Å, Nb–Y 3.4 per nm² at 3.00 Å", "structure": {"cell_A": [[-8.221, 0.0, 0.0], [-4.111, -7.212, 0.0], [0.0, 0.0, 38.4]], "symbols": "Y Ga Ga Y Ga Ga Y Ga Ga Y Ga Ga Y Ga Ga Y Ga Ga Y Ga Ga Y Ga Ga Y Ga Ga Y Ga Ga Y Ga Ga Y Ga Ga Nb Si Si Nb Si Si Nb Si Si Nb Si Si Nb Si Si Nb Si Si Nb Si Si Nb Si Si Nb Si Si Nb Si Si Nb Si Si Nb Si Si Nb Si Si Nb Si Si Nb Si Si Nb Si Si Nb Si Si Nb Si Si", "substrate_atoms": 36, "positions_from_the_learned_potential_A": [[-8.22, -3.61, 7.62], [-6.17, -5.95, 7.32], [-6.17, -1.27, 7.32], [-8.22, -0.0, 9.59], [-6.17, -2.37, 9.58], [-6.17, -4.84, 9.58], [-8.22, -3.61, 11.7], [-6.16, -6.0, 11.72], [-6.17, -1.21, 11.72], [-4.11, -7.2, 13.81], [-6.14, -2.41, 13.8], [-6.17, -4.8, 13.8], [-8.22, -3.61, 15.8], [-6.22, -5.98, 15.87], [-6.24, -1.23, 15.88], [-4.12, -0.26, 17.67], [-6.41, -2.31, 18.13], [-6.41, -4.92, 18.15], [-4.11, -3.61, 7.62], [-10.28, -5.95, 7.32], [-2.06, -1.27, 7.32], [-4.11, -0.0, 9.59], [-2.06, -2.37, 9.58], [-10.28, -4.84, 9.58], [-4.11, -3.61, 11.7], [-10.27, -6.0, 11.72], [-2.06, -1.21, 11.72], [-4.11, -0.01, 13.8], [-2.05, -2.41, 13.79], [-10.29, -4.8, 13.79], [-4.12, -3.61, 16.05], [-10.21, -5.97, 15.88], [-2.01, -1.23, 15.87], [-4.11, -6.95, 17.66], [-1.79, -2.3, 18.14], [-10.01, -4.9, 18.13], [-6.14, -0.0, 31.02], [-4.73, -2.42, 31.08], [-7.55, -2.39, 31.08], [-6.14, -2.41, 28.87], [-11.65, -7.16, 28.9], [-4.74, -4.87, 28.89], [-4.09, -3.61, 26.71], [-5.4, -1.2, 26.7], [-6.89, -3.62, 26.71], [-6.14, -0.0, 24.53], [-4.73, -2.35, 24.53], [-7.54, -2.47, 24.54], [-6.12, -2.4, 22.36], [-11.67, -7.16, 22.36], [-4.71, -4.83, 22.28], [-4.08, -3.61, 19.97], [-5.45, -1.13, 20.18], [-6.92, -3.63, 20.27], [-6.14, -4.81, 31.02], [-0.62, -0.02, 31.08], [-7.55, -7.19, 31.08], [-2.03, -0.0, 28.87], [-7.54, -4.75, 28.9], [-8.86, -2.47, 28.89], [-8.2, -1.21, 26.71], [-5.4, -6.01, 26.7], [-2.78, -1.22, 26.71], [-6.14, -4.81, 24.52], [-4.74, -7.16, 24.53], [-3.43, -0.07, 24.54], [-2.03, -0.0, 22.35], [-7.55, -4.78, 22.38], [-8.84, -2.44, 22.39], [-8.19, -1.26, 20.23], [-5.4, -6.05, 20.16], [-2.77, -1.16, 20.15], [-2.03, -2.41, 31.02], [-8.84, -4.82, 31.08], [-3.44, -4.79, 31.08], [-10.25, -4.81, 28.87], [-3.43, -2.35, 28.9], [-4.74, -0.06, 28.89], [-8.2, -6.02, 26.71], [-9.51, -3.6, 26.7], [-11.0, -6.02, 26.71], [-2.04, -2.41, 24.52], [-8.85, -4.76, 24.53], [-3.44, -4.87, 24.54], [-10.28, -4.82, 22.36], [-3.46, -2.38, 22.28], [-4.72, -0.06, 22.37], [-8.2, -5.95, 20.23], [-9.47, -3.59, 20.27], [-10.94, -6.1, 20.17]], "relaxed_positions_A": [[-8.22, -3.61, 7.62], [-6.17, -5.95, 7.32], [-6.17, -1.27, 7.32], [-8.22, -0.0, 9.59], [-6.17, -2.37, 9.58], [-6.17, -4.84, 9.58], [-8.22, -3.61, 11.7], [-6.16, -6.0, 11.72], [-6.17, -1.21, 11.72], [-4.11, -7.21, 13.8], [-6.12, -2.41, 13.79], [-6.15, -4.79, 13.79], [-8.21, -3.61, 15.83], [-6.23, -5.98, 15.87], [-6.24, -1.24, 15.89], [-4.12, -0.25, 17.69], [-6.37, -2.33, 18.16], [-6.36, -4.92, 18.17], [-4.11, -3.61, 7.62], [-10.28, -5.95, 7.32], [-2.06, -1.27, 7.32], [-4.11, -0.0, 9.59], [-2.06, -2.37, 9.58], [-10.28, -4.84, 9.58], [-4.11, -3.61, 11.7], [-10.27, -6.0, 11.72], [-2.06, -1.21, 11.72], [-4.11, -0.0, 13.8], [-2.06, -2.42, 13.79], [-10.31, -4.8, 13.79], [-4.1, -3.61, 16.02], [-10.19, -5.97, 15.89], [-1.98, -1.23, 15.87], [-4.08, -6.96, 17.69], [-1.84, -2.29, 18.16], [-10.05, -4.89, 18.16], [-6.15, 0.0, 31.08], [-4.74, -2.42, 31.13], [-7.56, -2.38, 31.14], [-6.15, -2.41, 28.93], [-11.66, -7.15, 28.95], [-4.75, -4.87, 28.95], [-4.1, -3.61, 26.77], [-5.41, -1.2, 26.76], [-6.89, -3.62, 26.77], [-6.15, -0.0, 24.57], [-4.73, -2.35, 24.57], [-7.55, -2.47, 24.58], [-6.14, -2.39, 22.39], [-11.69, -7.16, 22.4], [-4.72, -4.83, 22.3], [-4.1, -3.61, 19.99], [-5.47, -1.13, 20.19], [-6.95, -3.62, 20.29], [-6.15, -4.81, 31.08], [-0.63, -0.01, 31.13], [-7.56, -7.19, 31.14], [-2.04, -0.0, 28.93], [-7.55, -4.75, 28.95], [-8.86, -2.46, 28.95], [-8.21, -1.21, 26.77], [-5.41, -6.01, 26.76], [-2.78, -1.21, 26.77], [-6.14, -4.81, 24.56], [-4.75, -7.15, 24.58], [-3.44, -0.07, 24.58], [-2.04, -0.0, 22.37], [-7.58, -4.77, 22.42], [-8.84, -2.44, 22.42], [-8.21, -1.27, 20.28], [-5.4, -6.04, 20.17], [-2.79, -1.18, 20.17], [-2.04, -2.4, 31.08], [-8.85, -4.82, 31.13], [-3.45, -4.79, 31.14], [-10.26, -4.81, 28.93], [-3.44, -2.35, 28.95], [-4.75, -0.06, 28.95], [-8.21, -6.01, 26.77], [-9.52, -3.6, 26.76], [-11.01, -6.02, 26.77], [-2.05, -2.41, 24.56], [-8.86, -4.75, 24.58], [-3.46, -4.87, 24.57], [-10.28, -4.83, 22.39], [-3.47, -2.38, 22.3], [-4.72, -0.06, 22.4], [-8.2, -5.95, 20.28], [-9.47, -3.59, 20.29], [-10.94, -6.09, 20.19]], "largest_force_eV_per_A": 0.013}, "run_times": ["structure search with the learned potential PET-MAD and D3 (90 atoms): 190 s on 16 vCPUs (AMD EPYC).", "r²SCAN+rVV10 relaxation of a slab in our DFT code, 3 runs (36 to 90 atoms): 47 to 112 s each on 16 vCPUs (AMD EPYC, Intel Xeon).", "r²SCAN+rVV10 single point of a slab in our DFT code, 3 runs (36 to 90 atoms): 40 to 175 s each on 16 vCPUs (AMD EPYC, Intel Xeon)."]}